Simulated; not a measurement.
{"formula": "LiGeTaO5", "space_group": "P2_1/c", "property": "spin–orbit splittings at the band edges", "method": {"name": "r²SCAN with spin–orbit coupling", "program": "dft", "known_error": "In our tests on 11 semiconductors with no atom heavier than tellurium, r²SCAN's split-off energies were typically 5% under the measured ones (in Carrier and Wei, arXiv:cond-mat/0403409), while its gaps are usually too narrow, and its spin splittings have had only one test against measurement (Sakano et al., arXiv:1205.3005)."}, "notes": ["The bands, and so the gap, were made self-consistent with spin–orbit coupling, with no atom moved.", "The crystal has an inversion, which with time reversal keeps every level twofold, so no band's spins are split.", "Coordinates of k are in the reciprocal axes of the conventional cell.", "The remaining notes are on the crystal's structure and ground state.", "In a wide-gap oxide of Ti, V, Nb, Ta, Mo or W, the gap in r²SCAN is typically 0 to 15% below the measured edge of absorption, by our tests."], "structure": {"cell": {"a": 7.597, "b": 8.067, "c": 7.535, "beta": 119.61}, "sites": [["Li", "4e", 0.25, 0.0585, 0.4551], ["Ge", "4e", 0.2498, 0.1126, 0.0082], ["Ta", "4e", 0.2495, 0.7411, 0.2421], ["O", "4e", 0.0516, 0.2443, 0.3994], ["O", "4e", 0.2456, 0.511, 0.6959], ["O", "4e", 0.2515, 0.5129, 0.3204], ["O", "4e", 0.2512, 0.6809, 0.9993], ["O", "4e", 0.449, 0.2451, 0.6005]], "relaxed_in": "r²SCAN", "starting_structure": "a measured one from the Crystallography Open Database"}, "values": {"r²SCAN_gap_without_the_coupling_eV": 4.43, "r²SCAN_gap_with_the_coupling_eV": 4.37, "valence_top_at": "zone-boundary point k = (0.5, 0.5, 0)", "conduction_bottom_at": "zone-boundary point k = (0.5, 0.5, 0)", "valence_spin_splitting_meV": 0, "valence_spin_splitting_coefficient_α_eV_Å": 0, "conduction_spin_splitting_meV": 0, "conduction_spin_splitting_coefficient_α_eV_Å": 0}, "ground_state": {"method": "r²SCAN", "program": "dft", "energy_above_hull_meV_per_atom": 5, "magnetic_order": "none"}, "notes_on_the_results": {"notes": ["Without the coupling, neither edge is a threefold level that lies clear of the other bands, so no split-off energy is given."]}, "run_times": {"this_property": ["r²SCAN+SOC single point with band energies (32 atoms, 3×3×3 k-mesh, with a search for the band edges over many further k-points): 23 s on 16 vCPUs (AMD EPYC)."]}}